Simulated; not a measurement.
{"material": "amorphous Hf₀.₉Al₀.₁O₁.₁₉N₀.₅₁ on GaP", "family": "amorphous insulators on silicon, germanium and other cubic channels", "design": {"channel": "GaP", "host": "Hf", "guest": "Al", "share": 0.1, "nitrogen": 0.3}, "what": "one cell of amorphous Hf₀.₉Al₀.₁O₁.₁₉N₀.₅₁", "formula": "Al4Hf35N20O46", "method": "Quenched from the melt with the learned potential PET-MAD, which also gave the vibrations, and relaxed with its cell in r²SCAN (our DFT code). The gap with vibrations is from one snapshot, so its difference from the gap at rest is noisy. A gap is at Γ. It passes over one filled level for every 20 anions, and up to as many empty ones that are spread over fewer than ten atoms. The optical permittivity is from r²SCAN in VASP.", "check_against_measurements": {"summary": "This method failed its check, against internal photoemission from one group on 12 channels and photoemission from seven groups on silicon. Between channels, a change in the insulator's conduction edge over the channel's valence edge was 0.68 eV off (root mean square), where 0.5 was allowed and predicting no change gives 0.70. A change of insulator was 0.69 eV off for electrons, against 0.64, and 0.87 for holes, against 0.92. Without silica, both were about twice as far off as predicting no change. Against internal photoemission, the conduction edges of insulators other than silica lay 0.5 eV too low on silicon, on average, and 0.5 eV too high on germanium. Barriers for holes were 0.7 eV too high on average, and Al₂O₃'s and HfO₂'s on silicon 0.9 to 2.3 eV too high. Nine of the alloy channels weren't compared, SiGe among them. The channel's gap, which the barrier for electrons subtracts, is unchecked, as are the density, the permittivity and the bonds.", "properties": {}}, "caveats": ["By our own rule, a cell is partly crystallised if its cations' strongest Bragg peak is over half a perfect crystal's. Glassy ones have 0.15 to 0.4 of it, and some lie between.", "The hybrid's gaps of these glasses can miss those of real films by about 2 eV either way. Silica's is 9.9 eV against a measured 8.9 (Afanas'ev and Stesmans, 2000)."], "quench_ps": 13.8, "partly_crystallised": false, "density_g_cm3": 9.035, "optical_permittivity_zz": 5.018, "gap_ev": {"r2scan": 3.519, "hse06": 4.344, "dielectric_dependent_pbe0": 4.684, "dielectric_dependent_pbe0_with_vibrations": 4.552}, "cations": {"Al": {"anions_around": 4.25, "median_bond_angstrom": 1.802}, "Hf": {"anions_around": 6.057, "median_bond_angstrom": 2.123}}, "largest_force_left_ev_angstrom": 0.032, "structure_from_learned_potential": {"lattice_angstrom": [[11.036, 0.0, 0.0], [0.0, 11.036, 0.0], [0.0, 0.0, 11.036]], "sites_fractional": [["O", 0.2033, 0.4673, 0.9208], ["O", 0.0697, 0.854, 0.3486], ["O", 0.0511, 0.6272, 0.2334], ["O", 0.3256, 0.3752, 0.3754], ["O", 0.7799, 0.4003, 0.3371], ["O", 0.702, 0.5953, 0.1522], ["Hf", 0.0887, 0.4668, 0.089], ["Hf", 0.7496, 0.5165, 0.4942], ["Hf", 0.392, 0.4022, 0.0967], ["Hf", 0.0255, 0.1852, 0.8957], ["Hf", 0.3346, 0.8454, 0.83], ["Hf", 0.6011, 0.6727, 0.0043], ["Hf", 0.7622, 0.8769, 0.539], ["N", 0.3253, 0.8238, 0.4035], ["O", 0.4298, 0.6234, 0.2654], ["O", 0.9853, 0.5436, 0.7347], ["Hf", 0.7029, 0.1351, 0.0479], ["N", 0.5184, 0.3657, 0.228], ["O", 0.9348, 0.5198, 0.4425], ["Hf", 0.9449, 0.9612, 0.2498], ["O", 0.8919, 0.2519, 0.7882], ["O", 0.382, 0.2876, 0.9498], ["Hf", 0.6921, 0.2445, 0.4054], ["Al", 0.5671, 0.9015, 0.7021], ["O", 0.6815, 0.7934, 0.7044], ["O", 0.7161, 0.216, 0.22], ["N", 0.5974, 0.3814, 0.4911], ["O", 0.0712, 0.7798, 0.5878], ["O", 0.308, 0.3037, 0.5932], ["Hf", 0.2574, 0.6755, 0.2691], ["Hf", 0.8613, 0.9128, 0.947], ["Hf", 0.2597, 0.7872, 0.5723], ["O", 0.0642, 0.3374, 0.5441], ["Hf", 0.2228, 0.125, 0.6169], ["O", 0.5251, 0.1521, 0.449], ["O", 0.0143, 0.5979, 0.9836], ["N", 0.4128, 0.0148, 0.2618], ["O", 0.2569, 0.5171, 0.149], ["Hf", 0.6596, 0.7391, 0.2878], ["O", 0.535, 0.0713, 0.046], ["O", 0.4456, 0.8648, 0.6061], ["N", 0.6959, 0.3154, 0.988], ["Hf", 0.8166, 0.6585, 0.7318], ["Hf", 0.2301, 0.9555, 0.3107], ["O", 0.8971, 0.472, 0.1516], ["O", 0.5772, 0.8079, 0.1434], ["N", 0.8302, 0.7009, 0.542], ["Al", 0.3757, 0.5535, 0.6777], ["N", 0.7671, 0.4729, 0.6734], ["N", 0.2305, 0.9425, 0.6866], ["Al", 0.9366, 0.4384, 0.3055], ["N", 0.027, 0.9988, 0.8947], ["O", 0.8673, 0.9759, 0.423], ["Hf", 0.427, 0.9094, 0.108], ["N", 0.2569, 0.1111, 0.4244], ["O", 0.6404, 0.0154, 0.6186], ["O", 0.9734, 0.1468, 0.324], ["N", 0.2647, 0.8223, 0.1576], ["N", 0.1087, 0.0272, 0.175], ["N", 0.1502, 0.2219, 0.7746], ["Hf", 0.4742, 0.9512, 0.4406], ["N", 0.3064, 0.9876, 0.9706], ["N", 0.4664, 0.4321, 0.7439], ["O", 0.2183, 0.4853, 0.6882], ["O", 0.4512, 0.7619, 0.9541], ["O", 0.6872, 0.5956, 0.8582], ["Hf", 0.495, 0.2894, 0.6199], ["Hf", 0.1434, 0.9093, 0.0321], ["Hf", 0.691, 0.3996, 0.1502], ["Hf", 0.7619, 0.1236, 0.7165], ["N", 0.7529, 0.0497, 0.8867], ["O", 0.3902, 0.1662, 0.7333], ["Hf", 0.0373, 0.9205, 0.7125], ["Hf", 0.8959, 0.6649, 0.1169], ["O", 0.2902, 0.2499, 0.1726], ["Hf", 0.4782, 0.4866, 0.3768], ["O", 0.3797, 0.5498, 0.5211], ["Hf", 0.1336, 0.608, 0.8243], ["O", 0.8661, 0.9765, 0.6621], ["N", 0.8223, 0.2217, 0.5402], ["O", 0.9285, 0.789, 0.8044], ["Hf", 0.9946, 0.7009, 0.4279], ["Hf", 0.1104, 0.2113, 0.2079], ["O", 0.0821, 0.3817, 0.2836], ["Hf", 0.4233, 0.1083, 0.9057], ["N", 0.3055, 0.6902, 0.7291], ["O", 0.8258, 0.0085, 0.1155], ["O", 0.7739, 0.7579, 0.0026], ["O", 0.5272, 0.4992, 0.0057], ["O", 0.6221, 0.6075, 0.4053], ["O", 0.9794, 0.8341, 0.092], ["Hf", 0.2836, 0.3422, 0.7968], ["O", 0.0516, 0.0705, 0.5838], ["O", 0.1692, 0.6206, 0.4419], ["O", 0.4911, 0.9573, 0.824], ["Hf", 0.3861, 0.1961, 0.3201], ["Hf", 0.9309, 0.3731, 0.6602], ["Al", 0.9384, 0.1158, 0.4791], ["N", 0.6298, 0.873, 0.4051], ["N", 0.0549, 0.283, 0.0499], ["O", 0.8456, 0.7569, 0.2814], ["Hf", 0.6354, 0.418, 0.8363], ["O", 0.1699, 0.7783, 0.8976], ["O", 0.628, 0.251, 0.7397], ["Hf", 0.2053, 0.4371, 0.4968]]}, "structure_after_r2scan": {"lattice_angstrom": [[11.146, -0.203, 0.072], [-0.203, 10.916, -0.004], [0.072, -0.004, 11.139]], "sites_fractional": [["O", 0.197, 0.4635, 0.9206], ["O", 0.0619, 0.8479, 0.3561], ["O", 0.9832, 0.6186, 0.2703], ["O", 0.3256, 0.3768, 0.3788], ["O", 0.7762, 0.4131, 0.3349], ["O", 0.696, 0.5984, 0.1516], ["Hf", 0.0789, 0.4566, 0.0801], ["Hf", 0.7472, 0.5194, 0.497], ["Hf", 0.3844, 0.4054, 0.1013], ["Hf", 0.013, 0.1787, 0.8869], ["Hf", 0.3373, 0.8433, 0.839], ["Hf", 0.597, 0.6745, 0.0035], ["Hf", 0.7598, 0.8787, 0.5372], ["N", 0.324, 0.8209, 0.4039], ["O", 0.4475, 0.6277, 0.2649], ["O", 0.9869, 0.5463, 0.7319], ["Hf", 0.7138, 0.1386, 0.0464], ["N", 0.5112, 0.365, 0.2293], ["O", 0.933, 0.4984, 0.4673], ["Hf", 0.9379, 0.953, 0.2517], ["O", 0.9014, 0.2617, 0.7685], ["O", 0.3783, 0.2874, 0.9549], ["Hf", 0.6963, 0.2467, 0.401], ["Al", 0.5657, 0.9015, 0.6977], ["O", 0.6758, 0.7907, 0.6993], ["O", 0.716, 0.2213, 0.2161], ["N", 0.598, 0.3797, 0.4896], ["O", 0.0826, 0.7683, 0.5997], ["O", 0.3145, 0.3019, 0.597], ["Hf", 0.2805, 0.676, 0.2771], ["Hf", 0.8698, 0.9143, 0.9502], ["Hf", 0.2686, 0.7914, 0.5802], ["O", 0.0756, 0.3256, 0.5434], ["Hf", 0.2233, 0.1236, 0.6163], ["O", 0.5286, 0.1516, 0.4431], ["O", 0.0136, 0.5978, 0.9871], ["N", 0.4121, 0.0185, 0.2595], ["O", 0.2474, 0.5199, 0.1517], ["Hf", 0.6463, 0.744, 0.2841], ["O", 0.5474, 0.0675, 0.0372], ["O", 0.4463, 0.8708, 0.6002], ["N", 0.6933, 0.3181, 0.9853], ["Hf", 0.8107, 0.6617, 0.7323], ["Hf", 0.2248, 0.9525, 0.3145], ["O", 0.8851, 0.4654, 0.1374], ["O", 0.5731, 0.8121, 0.1381], ["N", 0.8343, 0.7037, 0.5415], ["Al", 0.3799, 0.5536, 0.6807], ["N", 0.7624, 0.4752, 0.6754], ["N", 0.2316, 0.9425, 0.6888], ["Al", 0.9325, 0.4597, 0.3012], ["N", 0.0379, 0.9915, 0.8944], ["O", 0.8659, 0.9764, 0.4242], ["Hf", 0.4282, 0.9139, 0.1095], ["N", 0.2635, 0.106, 0.4272], ["O", 0.6459, 0.0169, 0.6189], ["O", 0.9754, 0.1427, 0.3233], ["N", 0.2664, 0.819, 0.1617], ["N", 0.1103, 0.0206, 0.1804], ["N", 0.1512, 0.2123, 0.7761], ["Hf", 0.4763, 0.9569, 0.4362], ["N", 0.3127, 0.9894, 0.9741], ["N", 0.4706, 0.4317, 0.7445], ["O", 0.2231, 0.4821, 0.6924], ["O", 0.4505, 0.7597, 0.9522], ["O", 0.6834, 0.5983, 0.859], ["Hf", 0.4974, 0.2871, 0.6251], ["Hf", 0.1461, 0.908, 0.0354], ["Hf", 0.6873, 0.4025, 0.1465], ["Hf", 0.7697, 0.1289, 0.712], ["N", 0.7907, 0.0708, 0.8888], ["O", 0.3901, 0.165, 0.7369], ["Hf", 0.0385, 0.9186, 0.7105], ["Hf", 0.8817, 0.664, 0.117], ["O", 0.2834, 0.2522, 0.1783], ["Hf", 0.4847, 0.4841, 0.3814], ["O", 0.3853, 0.5531, 0.524], ["Hf", 0.1331, 0.6055, 0.8261], ["O", 0.8669, 0.9778, 0.663], ["N", 0.8237, 0.2231, 0.5339], ["O", 0.9258, 0.7901, 0.8037], ["Hf", 0.0026, 0.6927, 0.4455], ["Hf", 0.1038, 0.2086, 0.2023], ["O", 0.064, 0.3832, 0.2628], ["Hf", 0.4319, 0.1123, 0.906], ["N", 0.3104, 0.6909, 0.7319], ["O", 0.833, 0.0128, 0.1153], ["O", 0.7703, 0.7601, 0.9976], ["O", 0.5239, 0.4992, 0.0128], ["O", 0.6251, 0.6113, 0.4094], ["O", 0.9799, 0.8294, 0.0901], ["Hf", 0.2814, 0.3364, 0.8015], ["O", 0.0545, 0.0633, 0.5772], ["O", 0.1698, 0.6066, 0.4317], ["O", 0.4937, 0.9588, 0.8202], ["Hf", 0.3879, 0.1986, 0.3176], ["Hf", 0.9344, 0.3848, 0.6399], ["Al", 0.9421, 0.1169, 0.4777], ["N", 0.6273, 0.8773, 0.4052], ["N", 0.0501, 0.272, 0.0408], ["O", 0.8205, 0.7854, 0.2578], ["Hf", 0.6386, 0.4183, 0.8333], ["O", 0.1748, 0.7724, 0.9053], ["O", 0.6283, 0.2455, 0.7416], ["Hf", 0.2145, 0.4354, 0.5045]]}, "run_times": ["r²SCAN and HSE06 on the channel's crystal in our DFT code (8 atoms): 15 s on 16 vCPUs (AMD EPYC).", "melt, quench and vibrations of the glass with PET-MAD, 6 runs (105 atoms): 884 to 3,028 s each on 4 vCPUs (AMD EPYC, Intel Xeon).", "r²SCAN relaxation of the glass in our DFT code, 6 runs (105 atoms): 165 to 512 s each on 16 vCPUs (AMD EPYC, Intel Xeon).", "levels of the glass in our DFT code, once with HSE06 and twice with dielectric-dependent PBE0, 6 runs (105 atoms): 536 to 952 s each on 16 vCPUs (AMD EPYC, Intel Xeon).", "melt and quench of the insulator on the channel with PET-MAD, 10 runs (225 atoms): 927 to 1,206 s each on 16 vCPUs (AMD EPYC).", "r²SCAN relaxation of the stack in our DFT code, 10 runs (225 atoms): 258 to 734 s each on 16 vCPUs (AMD EPYC, Intel Xeon)."]}